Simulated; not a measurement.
{"formula": "Ni5HfO4(BO3)2", "space_group": "Pnma", "property": "altermagnetism and spin splitting", "method": {"name": "r²SCAN+U (U = 2.4 eV on Ni)", "program": "dft", "known_error": "Its classing of a given order agreed with a second analysis for all 137 antiferromagnets in our tests, and r²SCAN overstated the largest splitting by 40% in the one metal that we set against photoemission (Yang et al., arXiv:2405.12575)."}, "notes": ["The remaining notes are on the crystal's structure and ground state.", "In our tests on oxides of divalent Mn or Ni, the gap in r²SCAN with a U was mostly too narrow, by up to 1.8 eV.", "r²SCAN+U can choose the wrong magnetic order, or give one to a crystal that really has none."], "structure": {"cell": {"a": 9.326, "b": 6.115, "c": 12.332}, "sites": [["Ni", "4a", 0, 0, 0], ["Ni", "4c", 0.0068, 0.25, 0.4977], ["Ni", "4c", 0.2619, 0.25, 0.386], ["Ni", "8d", 0.0009, 0.5056, 0.7169], ["Hf", "4c", 0.2397, 0.25, 0.8833], ["B", "4c", 0.2274, 0.25, 0.1439], ["B", "4c", 0.2772, 0.25, 0.6352], ["O", "4c", 0.1298, 0.25, 0.6401], ["O", "4c", 0.1517, 0.25, 0.2392], ["O", "4c", 0.1533, 0.25, 0.0451], ["O", "4c", 0.3521, 0.25, 0.7335], ["O", "4c", 0.3534, 0.25, 0.5399], ["O", "4c", 0.3752, 0.25, 0.1428], ["O", "8d", 0.1019, 0.4984, 0.8559], ["O", "8d", 0.1116, 0.5054, 0.4239]], "relaxed_in": "r²SCAN+U (U = 2.4 eV on Ni)", "starting_structure": "a measured one from the Crystallography Open Database"}, "values": {"is_altermagnet": true, "largest_spin_moment_within_a_sphere_μB": 1.7, "wave_type": "d", "mean_splitting_in_the_top_1_eV_of_filled_states_eV": 0.008, "mean_splitting_in_the_bottom_1_eV_of_empty_states_eV": 0.002, "largest_splitting_in_those_filled_states_eV": 0.06, "is_clearly_below_other_sorts_of_order": true, "best_other_order_less_best_altermagnet_meV_per_magnetic_atom": 1.1}, "ground_state": {"method": "r²SCAN+U", "program": "dft", "energy_above_hull_meV_per_atom": 0, "magnetic_order": "antiferromagnetic"}, "notes_on_the_results": {"notes": ["In the calculated order, spins are opposed in all of the Ni2–Ni3 pairs at 2.75 Å and in none of the Ni4–Ni4 pairs at 2.99 Å. An element's sites are numbered as they come in the structure. The real crystal's pattern can be another.", "It is an altermagnet, of d-wave type. No translation or inversion takes one spin's atoms to the other's, but a twofold screw rotation does. So the two spins' bands are split, with a sign that changes across two surfaces through Γ. Of the orders that were searched, the best that isn't an altermagnet lies 1.1 meV per Ni higher. An order that alternates from cell to cell is no altermagnet. For each of the 7 distinct ways to double the cell, the one that is most like this order was also run, with no atom moved from this order's own relaxed structure. The lowest of those, which alternates across the (001) planes, lies 1.1 meV per Ni higher. The energy that is given for the best other order counts the lowest of the doubled cells too.", "The splittings leave out spin–orbit coupling, and are between each band and the same band of the other spin at its k-point. A mean splitting is over a mesh of 251 k-points that is skewed to keep off the planes where symmetry allows no splitting. The largest splitting found in the top 1 eV of the filled states is 0.060 eV, between −0.95 and −0.89 eV from the valence top, at a point near k = (0.33, 0.2, 0.33). Bands are paired in order of energy, which understates a splitting where they cross. Here k is in the reciprocal axes of the conventional cell."]}, "run_times": {"this_property": ["r²SCAN+U single point with band energies, 2 runs (72 atoms, 60 k-points, spin-polarised): 2.6 min (bands at 62 k-points) and 2.7 min (bands at 63 k-points) on 16 vCPUs (AMD EPYC).", "r²SCAN+U single point (72 atoms, 32 k-points, spin-polarised): 80 s on 16 vCPUs (AMD EPYC).", "r²SCAN+U single point, 7 runs (144 atoms, 16 k-points, spin-polarised): 3.2 to 4.6 min each on 16 vCPUs (AMD EPYC), summing to 28 min.", "Together these used 9.3 vCPU-hours."]}}